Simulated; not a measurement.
{"formula": "TlAcTa2O7", "space_group": "P4/mmm", "property": "relaxed structure and formation energy", "method": {"name": "r²SCAN", "program": "our DFT code", "known_error": "On oxides and halides in our tests, it missed measured formation enthalpies by 0.07 eV per atom and volumes by 1% on average."}, "notes": ["A learned potential took the relaxation's first steps, and DFT finished it. No distortion of lower symmetry was looked for, except any that an order of spins or orbitals brings, so the crystal may be unstable against one.", "The values with spin–orbit coupling rest on a further run, with no atom moved. All the others leave it out. In our tests on six compounds, our DFT code and VASP differed by 0.01 eV per atom on average in the coupling's effect on the formation energy.", "The hull is built from a list of measured and predicted phases of these elements, in the same method. Most of those were relaxed by a learned potential and then loosely by DFT, which in a few left the potential's cell as it was.", "In our tests the cohesive energies of 22 transition metals missed by 0.4 eV per atom on average, and a compound carries its elements' errors in proportion.", "Without spin–orbit coupling, which lowers free atoms of Tl, Pb, Bi and Po, the cohesive energy is too high.", "A label such as O1 counts that element's sites, in the structure's order.", "The formation energy is relative to hcp Tl, fcc Ac, bcc Ta and O₂ molecules.", "Our list of phases has no other structure of this formula, so none was compared.", "Actinium has no stable isotope, so this crystal is radioactive.", "The gap in r²SCAN is typically 20 to 30% too narrow, by our tests."], "structure": {"cell": {"a": 3.89, "c": 11.292}, "sites": [["Tl", "1a", 0, 0, 0], ["Ac", "1b", 0, 0, 0.5], ["Ta", "2h", 0.5, 0.5, 0.2902], ["O", "1d", 0.5, 0.5, 0.5], ["O", "2h", 0.5, 0.5, 0.1325], ["O", "4i", 0, 0.5, 0.3276]], "relaxed_in": "r²SCAN", "before_relaxation": {"source": "a calculated one from the Alexandria database", "space_group": "P4/mmm", "cell": {"a": 3.925, "c": 11.466}, "sites": [["Tl", "1a", 0, 0, 0], ["Ac", "1b", 0, 0, 0.5], ["Ta", "2h", 0.5, 0.5, 0.2933], ["O", "1d", 0.5, 0.5, 0.5], ["O", "2h", 0.5, 0.5, 0.1361], ["O", "4i", 0, 0.5, 0.33]]}}, "values": {"formation_energy_eV_per_atom": -3.013, "energy_above_hull_meV_per_atom": 41, "cohesive_energy_eV_per_atom": 6.78, "band_gap_eV": 2.87, "gap_is_direct": false, "least_direct_gap_eV": 3.07, "density_g_per_cm3": 8.8, "volume_Å3_per_atom": 15.53, "magnetic_order": "none", "formation_energy_with_spin_orbit_eV_per_atom": -2.989, "band_gap_with_spin_orbit_eV": 2.77, "least_direct_gap_with_spin_orbit_eV": 2.96, "dimensions_of_bonding": 3, "is_polar": false, "nearest_neighbours_Å": {"Ta–O": 1.78, "Ac–O": 2.75, "Tl–O": 3.13}, "neighbours": {"Tl": "8 O at 3.13 Å [distorted TlO₈ cube]", "Ac": "12 O at 2.75 Å [AcO₁₂ cuboctahedron]", "Ta": "6 O (1 at 1.78, 4 at 1.99 and 1 at 2.37 Å) [TaO₆ octahedron, uneven bonds, angles 78 to 102°]", "O1": "2 Ta at 2.37 Å (180° apart) and 4 Ac at 2.75 Å", "O2": "1 Ta at 1.78 Å and 4 Tl at 3.13 Å", "O3": "2 Ta at 1.99 Å (155° apart) and 2 Ac at 2.75 Å"}, "shortest_distances_of_other_pairs_Å": {"Ac–Ta": 3.63, "Tl–Tl": 3.89, "Ac–Ac": 3.89, "Ta–Ta": 3.89}, "lowest_mixture_of_other_formulas": [{"formula": "AcTaO4", "space_group": "Cmc2_1", "share_of_atoms": 0.545, "formation_energy_eV_per_atom": -3.532, "structure_is_by_analogy": true}, {"formula": "TlTaO3", "space_group": "C2/c", "share_of_atoms": 0.455, "formation_energy_eV_per_atom": -2.48, "structure_is_from": "the Materials Project"}], "energy_above_that_mixture_meV_per_atom": 41}, "notes_on_the_results": {"notes": ["Through its 8 O, Tl shares faces with 4 Tl, edges with 4 Tl, and corners with 8 Ta. Through its 12 O, Ac shares faces with 4 Ac and 8 Ta, and corners with 4 Ac. Through its 6 O, Ta shares faces with 4 Ac, and corners with 4 Tl and 5 Ta (Ta–O–Ta 155 to 180°).", "No moments survive from a start with parallel spins.", "The band gap is indirect, from A to Z. The least direct gap lies at Z."]}, "run_times": {"relaxation_and_ground_state": ["The learned potential PET-MAD, first guess at the structure, which DFT may not use (11 atoms): 12 s on 4 vCPUs (Intel Xeon).", "Our DFT code, r²SCAN single point, 2 runs (11 atoms): 7 s (32 k-points) and 25 s (50 k-points, spin-polarised) on 4 vCPUs (Intel Xeon).", "Our DFT code, r²SCAN relaxation (11 atoms, 50 k-points, 8 steps): 55 s on 4 vCPUs (Intel Xeon).", "Our DFT code, r²SCAN relaxation (11 atoms, 256 k-points, 2 steps): 11 s on 16 vCPUs (Intel Xeon).", "Our DFT code, r²SCAN single point with band energies, 3 runs (11 atoms, 50 k-points): from 9 s (bands at 5 k-points) to 42 s (bands at 61 k-points) on 4 vCPUs (Intel Xeon), summing to 62 s.", "Our DFT code, r²SCAN+SOC single point with band energies (11 atoms, 32 k-points, bands at 9 k-points): 59 s on 4 vCPUs (Intel Xeon).", "Together these used 18 vCPU-minutes."]}}